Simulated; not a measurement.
{"formula": "ZrTeS", "space_group": "R3m", "property": "Bader charges", "method": {"name": "r²SCAN+rVV10, with Bader's analysis of the density", "program": "our DFT code", "known_error": "In our tests on over 100 crystals, our DFT code's and VASP's mean charges of an element differed by 0.01 e in the median, and by about 0.3 e at most, in perchlorates, where our DFT code's match a calculation with all the electrons."}, "notes": ["A Bader charge is not an oxidation state: in a salt it's usually smaller, and in an alloy it also counts how the atoms share the space.", "Our own script averages the atoms' charges, and gives any maximum of the density on a bond between two like atoms of a non-metal or metalloid to those atoms.", "Electrons between the atoms, as in an electride, count as an atom's unless the density has a maximum there.", "The values leave out spin–orbit coupling."], "caution": "The crystal's structure or ground state is in some doubt; see the notes after the results.", "values": {"mean_charges_e": {"Zr": 1.96, "Te": -0.81, "S": -1.15}, "mean_basin_volumes_Å3": {"Zr": 13.7, "Te": 38.6, "S": 30.2}}, "structure": {"cell": {"a": 3.839, "c": 19.401}, "sites": [["Zr", "3a", 0, 0, 0], ["Te", "3a", 0, 0, 0.2355], ["S", "3a", 0, 0, 0.7324]], "relaxed_in": "r²SCAN+rVV10", "starting_structure": "a calculated one from the Alexandria database"}, "ground_state": {"method": "r²SCAN+rVV10", "program": "our DFT code", "energy_above_hull_meV_per_atom": 15, "magnetic_order": "none"}, "notes_on_the_results": {"notes": ["The remaining notes are on the crystal's structure and ground state.", "Another structure of this formula, one built by analogy with a form of TiTeS, in space group P3m1, lies 7 meV per atom below the crystal.", "The ground state's bands, in r²SCAN+rVV10, touch or overlap only slightly, and that functional can close a real gap.", "Spin–orbit coupling takes the ground state's density of states at the Fermi level from 0.06 to 0.12 per eV per atom."]}, "run_times": {"this_property": ["Our DFT code, r²SCAN+rVV10 single point with Bader charges (3 atoms, 2,916 k-points): 24 s on 4 vCPUs (AMD EPYC)."]}}